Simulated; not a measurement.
{"formula": "BaSr4Mg5", "space_group": "P4/mmm", "property": "orbital make-up of the electronic states", "method": {"name": "r²SCAN, with Löwdin's projections of the states", "program": "our DFT code", "known_error": "In our tests on 61 crystals, our DFT code and VASP agreed within 0.05 eV on a centre and 1 point on a share nine times in ten, but another choice of orbitals often changes a share by 10 to 60% of itself, and typically moves a centre by 0.1 eV, or by 0.3 for an early metal's d and 0.7 for a metal's p."}, "notes": ["Our DFT code projects the states on free atoms' orbitals, made orthogonal by Löwdin's method, and our own script averages over energy, so counts and shares are approximate.", "A shell's centre is the mean energy of the middle 80% of its filled states, over all its element's atoms, and its marks are the means around their 10% and 90% points. Its count includes its share of the bonds, so a formally empty shell has one too.", "Energies are from the Fermi level, and states are counted down to −17 eV. A shell may have gaps between its marks, so its centre is a mean and needn't be a level. Weight in a distant band can pull a mark far out, and the centre too.", "Densities of states are of both spins, and are converged to about 5%, except beside narrow peaks and in dips. Those at the Fermi level are averaged over about 0.1 eV, so beside a steep edge they take in its tail.", "The rest of the states lies in shells that aren't named, such as most elements' outer s, or in no orbital, as between the atoms. Most metals' empty p shells aren't projected on, so their neighbours' counts and shares take in part of that weight.", "The empty d shells of Ba and Sr are projected on for the shares, and not for the counts.", "The d shells of Ba and Sr are wide enough to take in part of the neighbours' states, so their weight at the Fermi level can be too high.", "These states are calculated without spin–orbit coupling, which would split Ba 5p."], "values": {"filled_shells": {"Ba 5p": {"electrons_per_atom": 6.0, "centre_eV": -14.21, "lower_mark_eV": -14.4, "upper_mark_eV": -14.0}}, "states_at_the_fermi_level_per_eV_per_atom": 0.85, "mean_states_per_eV_per_atom_in_ranges_from_the_fermi_level": {"−1.5 to 0 eV": 0.64, "−0.3 to 0 eV": 0.88, "0 to 0.3 eV": 0.86, "0 to 1.5 eV": 0.7}, "shares_at_the_fermi_level_percent": {"Sr 4d": 48, "Ba 5d": 13, "the rest": 39}, "states_at_the_fermi_level_per_eV_per_atom_of_its_element": {"Ba 5d": 1.09, "Sr 4d": 1.01}}, "structure": {"cell": {"a": 4.23, "c": 21.186}, "sites": [["Ba", "1a", 0, 0, 0], ["Sr", "2g", 0, 0, 0.206], ["Sr", "2g", 0, 0, 0.4019], ["Mg", "1d", 0.5, 0.5, 0.5], ["Mg", "2h", 0.5, 0.5, 0.1099], ["Mg", "2h", 0.5, 0.5, 0.3039]], "relaxed_in": "r²SCAN", "starting_structure": "a calculated one from the Alexandria database"}, "ground_state": {"method": "r²SCAN", "program": "our DFT code", "energy_above_hull_meV_per_atom": 40, "magnetic_order": "none"}, "notes_on_the_results": {"notes": ["Within 1.5 eV of the Fermi level the density of states, per eV and atom and averaged over about 0.1 eV, is highest (1.06) at −0.35 eV. It stays above half of that from −0.78 to +1.18 eV. Within 1.5 eV of the Fermi level it is lowest (0.29) at the lower end of that range."]}, "run_times": {"this_property": ["Our DFT code, r²SCAN single point with density of states, 2 runs (10 atoms, 243 k-points, 1,024-point k-mesh for the density of states): 26 to 28 s each on 16 vCPUs (AMD EPYC).", "Of these, the runs added for the analysis of the shells (methods run: r²SCAN) used 6.9 vCPU-minutes.", "Of these, the runs added for the analysis of the Fermi level (methods run: r²SCAN) used 7.5 vCPU-minutes.", "A calculation may also rest on runs that weren't added for it."]}}